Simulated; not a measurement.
{"formula": "Li2NpSnCl8", "space_group": "P-1", "property": "magnetic ground state among collinear orders", "method": {"name": "r²SCAN+rVV10", "program": "dft", "known_error": "On compounds of Ce, Yb and the actinides in our tests, it told rightly whether a magnet has a net moment or is an antiferromagnet in 29 of 41, and gave moments to 30 of 43 that have no magnetic order."}, "notes": ["The moments are spins alone, and a site's is that within a sphere whose radius is about 0.4 of its atom's shortest bond.", "The values with spin–orbit coupling rest on a further run, with no atom moved and the spins started along c. All the others leave it out. A small change in an actinide's spin doesn't show that the coupling matters little.", "A partly filled 5f shell has several states in r²SCAN, and a calculation can end in one that is up to 0.1 eV per atom above the lowest, with another gap and another ranking of the magnetic orders.", "The moments on neptunium are the spins alone, without the orbital moment, which opposes the spin and is usually as large or larger. The real moments on neptunium, and their order, may be quite different, or they may vanish.", "r²SCAN puts the filled 5f levels of neptunium too high and the empty ones too low, so the real gap may be much wider than r²SCAN's, as it was by 1.5 to 2 eV in our tests of three dioxides."], "caution": "Some of these results are doubtful; see the notes after them.", "values": {"magnetic_order": "ferromagnetic", "kind_of_order_is_decided_in_this_method": false, "net_moment_μB_per_formula_unit": 3.0, "magnetisation_T": 0.11, "site_moments_μB": {"Np": 2.86}, "with_spin_orbit": {"sizes_of_spin_moments_μB": {"Np": 2.71}, "net_spin_moment_μB_per_formula_unit": 2.87}, "without_it_on_the_same_k_points": {"sizes_of_spin_moments_μB": {"Np": 2.86}, "net_spin_moment_μB_per_formula_unit": 3.0}, "list_of_orders": [{"order": "spins opposed in all of the Np–Np pairs at 6.31 Å, all at 6.48 Å and none at 8.40 Å", "energy_meV_per_magnetic_atom": -0.1}, {"order": "spins opposed in all of the Np–Np pairs at 6.31 Å, none at 6.48 Å and none at 8.40 Å", "energy_meV_per_magnetic_atom": -0.1}, {"order": "parallel spins", "energy_meV_per_magnetic_atom": 0}, {"order": "spins opposed in all of the Np–Np pairs at 6.31 Å, all at 6.48 Å and all at 8.40 Å", "energy_meV_per_magnetic_atom": 0.0}]}, "structure": {"cell": {"a": 6.309, "b": 6.475, "c": 8.396, "alpha": 72.03, "beta": 90.11, "gamma": 78.75}, "sites": [["Li", "2i", 0.4574, 0.3552, 0.6757], ["Np", "1a", 0, 0, 0], ["Sn", "1b", 0, 0, 0.5], ["Cl", "2i", 0.1173, 0.2315, 0.1759], ["Cl", "2i", 0.1007, 0.2592, 0.707], ["Cl", "2i", 0.3815, 0.751, 0.0491], ["Cl", "2i", 0.4117, 0.7385, 0.5583]], "relaxed_in": "r²SCAN+rVV10", "starting_structure": "a calculated one from the Alexandria database"}, "ground_state": {"method": "r²SCAN+rVV10", "program": "dft", "energy_above_hull_meV_per_atom": 84}, "notes_on_the_results": {"notes": ["By their coarse meshes of k-points, the list's energies can be several meV off.", "The lowest orders that were compared lie within 1 meV per magnetic atom of each other, so in this method the crystal would order only below about 10 K, if at all, unless other pairs of spins couple more strongly.", "The magnetic order is undecided, since the lowest states are too close to rank with confidence. One of them has opposed spins and no net moment, and the values are for another.", "This is the lowest state found from nine collinear starts. The list's distances and energies, per Np, are from rougher runs with fewer k-points, on the structure relaxed from parallel spins. With the full k-points, and relaxed only where that promised a gain, the best other state lies within 0.1 meV per Np of it. The gap depends on the order: in r²SCAN+rVV10 and on the same k-points, another state, with opposed spins and no net moment, has a gap that is 0.07 eV wider. The list leaves out further states, from +0.1 up."]}}